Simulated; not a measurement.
{"formula": "Co4Ir5", "space_group": "I4/mmm", "property": "magnetocrystalline anisotropy and orbital moments", "method": {"name": "r²SCAN with spin–orbit coupling, in the projected form, by second variation, summed by tetrahedra, without the spins' canting", "program": "dft", "known_error": "On 20 ferromagnetic metals in our tests, given their measured structures and orders, it had the measured easy direction for 16 and the anisotropy constant within a factor of two for 10, but another order can reverse its sign. r²SCAN has no unique form for spins that can tilt. On 60 random magnets with small cells, in the DFT code but with smearing, older PAW data and coarser k-meshes, the spin–orbit part in its multicollinear form, which we trust less, differed from the projected form's by a median of 21%, and had the other sign for 6."}, "notes": ["With so heavy an element, second variation can be a third off a self-consistent result.", "The anisotropy is for 0 K, and includes the dipolar energy. We haven't tested the orbital moments against measurements.", "An element's sites are numbered as they come in the structure.", "The remaining notes are on the crystal's structure and ground state.", "r²SCAN puts the magnetic metals Cr, Fe and Co too low in energy beside many of their compounds, so one that has been made can seem unstable, most of all where that element is among its competing phases.", "r²SCAN can give a metal moments that are too large, or that the real one lacks, and can choose the wrong order."], "caution": "The crystal's structure or ground state is in some doubt; see the notes after the results.", "values": {"anisotropy_constant_MJ_per_m3": 4.35, "anisotropy_energy_meV_per_magnetic_atom": 0.79, "easy_axis": "c", "hard_axis": "[1 −1 0]", "direction_is_clear_of_the_k_point_error": true, "orbital_moments_μB": {"spins along c": {"Co": 0.071, "Ir2": 0.023}, "spins along [110]": {"Co": 0.067, "Ir2": 0.037}}}, "structure": {"cell": {"a": 7.874, "c": 3.767}, "sites": [["Co", "8i", 0.3354, 0, 0], ["Ir", "2a", 0, 0, 0], ["Ir", "8h", 0.3317, 0.3317, 0]], "relaxed_in": "r²SCAN", "starting_structure": "a calculated one from the Alexandria database"}, "ground_state": {"method": "r²SCAN", "program": "dft", "energy_above_hull_meV_per_atom": 86, "magnetic_order": "antiferromagnetic"}, "notes_on_the_results": {"notes": ["In the calculated order, spins are parallel out to 2.63 Å, and opposed in half of the Co–Co pairs at 3.73 Å and in none at 3.77 Å. The real crystal's pattern can be another.", "Spin–orbit coupling is added to the collinear state by second variation. In r²SCAN the spin moments within atomic spheres are Co ±1.98; Ir2 ±0.36 and 0.00 μB. The magnetic atoms are taken to be those of Co.", "The easiest direction is c. Spins along [110] cost 0.79 meV per magnetic atom more, and along [1 −1 0], the hardest, 1.23. The barrier between the first two is K = 4.35 MJ/m³, to within about 0.46 from the k-points and how they are summed. The order has less symmetry than the crystal, and this is for the domain whose spins are reversed by the shortest step along [1 −1 1] and kept by that along [111].", "In meV per magnetic atom, the energy along [110] less that along c is made of +0.62 from spin–orbit coupling in second variation with smearing, +0.17 from removing the smearing and +0.01 from the dipolar fields between the atoms (without a sample's shape). Half the change in each element's spin–orbit energy is Co +0.30, Ir +0.22. That splits what two elements cause together equally between them, and would add up to the first part if second order were exact.", "Orbital moments are means over a site's atoms, projected on orthogonalised (Löwdin) atomic orbitals, in second variation, and positive where parallel to the atom's spin.", "The dipolar part is summed over the spin density of the run without spin–orbit coupling. It leaves out each atom's field on itself, taking an atom to be all the points that lie nearest to it.", "In its projected form, r²SCAN sees the spin density only along the direction that is being tested, so a tilt of the spins away from that direction has no exchange field. Symmetry lets the spins cant when they lie along some of these directions. The projected form leaves out the energy of that canting, which can exceed the whole anisotropy, and reverse its sign.", "The finest k-mesh has 5,184 points. The directions' energies are summed on it by tetrahedra, which have no smearing but converge more slowly with the k-mesh. The density, the spin and orbital moments and the elements' shares have a Gaussian smearing of 0.1 eV. The PAW data and the cutoff, of 627 eV, are the defaults of the DFT code.", "The remaining notes are on the crystal's structure and ground state.", "In its magnetic order, a distortion strains the crystal by up to 0.5% and shifts atoms by up to 0.04 Å, which is averaged out in the structure that is given."]}, "run_times": {"this_property": ["r²SCAN single point (18 atoms, 192 k-points, spin-polarised): 73 s on 8 vCPUs (Intel Xeon).", "NumPy and SciPy, dipolar sum over the spin density: 10 s on 8 vCPUs (Intel Xeon).", "r²SCAN single point with force-theorem magnetic anisotropy, continued from the converged state, 3 runs (18 atoms, 192 k-points, spin-polarised): from 3.0 min to 26 min (5,184-point k-mesh for the non-self-consistent bands) on 8 vCPUs (Intel Xeon), summing to 40 min.", "Together these used 5.5 vCPU-hours."]}}